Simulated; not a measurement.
{"formula": "K2MnI2Br4", "space_group": "C2/m", "property": "Bader charges", "method": {"name": "r²SCAN+U+rVV10 (U = 1.7 eV on Mn), with Bader's analysis of the density", "program": "our DFT code", "known_error": "In our tests on over 100 crystals, our DFT code's and VASP's mean charges of an element differed by 0.01 e in the median, and by about 0.3 e at most, in perchlorates, where our DFT code's match a calculation with all the electrons."}, "notes": ["A Bader charge is not an oxidation state: in a salt it's usually smaller, and in an alloy it also counts how the atoms share the space.", "Our own script averages the atoms' charges, and gives any maximum of the density on a bond between two like atoms of a non-metal or metalloid to those atoms.", "Electrons between the atoms, as in an electride, count as an atom's unless the density has a maximum there.", "The values leave out spin–orbit coupling.", "The remaining notes are on the crystal's structure and ground state.", "r²SCAN+U+rVV10 can choose the wrong magnetic order, or give one to a crystal that really has none."], "caution": "The crystal's structure or ground state is in some doubt; see the notes after the results.", "structure": {"cell": {"a": 12.163, "b": 7.409, "c": 7.968, "beta": 126.11}, "sites": [["K", "4i", 0.2558, 0, 0.76], ["Mn", "2a", 0, 0, 0], ["I", "4i", 0.2724, 0, 0.3315], ["Br", "8j", 0.041, 0.2371, 0.8206]], "relaxed_in": "r²SCAN+U+rVV10 (U = 1.7 eV on Mn)", "starting_structure": "a calculated one from the Alexandria database"}, "values": {"mean_charges_e": {"K": 0.86, "Mn": 1.34, "I": -0.39, "Br": -0.57}, "mean_basin_volumes_Å3": {"K": 22.5, "Mn": 10.6, "I": 44.4, "Br": 36.2}}, "ground_state": {"method": "r²SCAN+U+rVV10", "program": "our DFT code", "energy_above_hull_meV_per_atom": 143, "magnetic_order": "ferromagnetic", "kind_of_order_is_decided_in_this_method": false}, "notes_on_the_results": {"notes": ["The remaining notes are on the crystal's structure and ground state.", "The crystal's relaxation began in space group I4/mmm with 9 atoms in the primitive cell, and didn't keep that symmetry.", "The crystal comes out as a metal with its U, which suits insulators: a U favours moments, and an order of charges or orbitals that would open a gap can be missed.", "Spin–orbit coupling takes the ground state's density of states at the Fermi level from 0.08 to 0.11 per eV per atom."]}, "run_times": {"this_property": ["Our DFT code, r²SCAN+U+rVV10 single point with Bader charges (36 atoms, 80 k-points, spin-polarised): 8.6 min on 16 vCPUs (Intel Xeon)."]}}